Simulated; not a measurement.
{"formula": "Pb4I7Br", "space_group": "P3m1", "property": "electric field gradients and quadrupole couplings", "method": {"name": "r²SCAN+rVV10", "program": "dft", "known_error": "In our tests on 74 crystals, 83 quadrupole couplings of various elements lay typically 10% from the measured ones, and within 25% four times in five, though small ones can be far off."}, "notes": ["The gradients are for atoms at rest. Vzz is the tensor's principal value of largest size. A coupling is the size of eQVzz/h, for the isotope's tabulated quadrupole moment Q (Stone, IAEA, INDC(NDS)-0833, 2021). A site's number counts its element's sites in the structure's order.", "Spin–orbit coupling is left out, which can move the gradients at and beside Pb and I. In our tests it moved some heavy elements' by next to nothing, and Bi's in Bi₂Se₃ by over half.", "We haven't compared a gradient at Pb1, Pb2, Pb3 and Pb4 with measurement, so the known error doesn't cover it.", "The remaining notes are on the crystal's structure and ground state.", "Without spin–orbit coupling, the gap in r²SCAN+rVV10 of a halide of Tl or Pb is typically about 10% too narrow.", "With spin–orbit coupling a gap in r²SCAN+rVV10 is usually too narrow, so it needn't be nearer the real one than the gap without."], "structure": {"cell": {"a": 4.547, "c": 27.752}, "sites": [["Pb", "1a", 0, 0, 0], ["Pb", "1a", 0, 0, 0.2548], ["Pb", "1b", "1/3", "2/3", 0.4895], ["Pb", "1b", "1/3", "2/3", 0.7447], ["I", "1a", 0, 0, 0.5578], ["I", "1a", 0, 0, 0.8127], ["I", "1b", "1/3", "2/3", 0.0681], ["I", "1b", "1/3", "2/3", 0.3227], ["I", "1c", "2/3", "1/3", 0.1866], ["I", "1c", "2/3", "1/3", 0.6766], ["I", "1c", "2/3", "1/3", 0.9319], ["Br", "1c", "2/3", "1/3", 0.4331]], "relaxed_in": "r²SCAN+rVV10", "starting_structure": "a calculated one from the Open Quantum Materials Database"}, "values": {"sites": {"Pb1": {"Vzz_1e21_V_per_m2": 1.34, "asymmetry": 0.0}, "Pb2": {"Vzz_1e21_V_per_m2": 1.3, "asymmetry": 0.0}, "Pb3": {"Vzz_1e21_V_per_m2": 4.33, "asymmetry": 0.0}, "Pb4": {"Vzz_1e21_V_per_m2": 1.34, "asymmetry": 0.0}, "I1": {"Vzz_1e21_V_per_m2": 0.109, "asymmetry": 0.0, "isotope": "127I", "quadrupole_coupling_size_MHz": 1.81, "highest_NQR_line_MHz": 0.543}, "I2": {"Vzz_1e21_V_per_m2": 1.6, "asymmetry": 0.0, "isotope": "127I", "quadrupole_coupling_size_MHz": 26.6, "highest_NQR_line_MHz": 7.99}, "I3": {"Vzz_1e21_V_per_m2": 1.52, "asymmetry": 0.0, "isotope": "127I", "quadrupole_coupling_size_MHz": 25.2, "highest_NQR_line_MHz": 7.56}, "I4": {"Vzz_1e21_V_per_m2": 2.08, "asymmetry": 0.0, "isotope": "127I", "quadrupole_coupling_size_MHz": 34.5, "highest_NQR_line_MHz": 10.4}, "I5": {"Vzz_1e21_V_per_m2": 1.65, "asymmetry": 0.0, "isotope": "127I", "quadrupole_coupling_size_MHz": 27.4, "highest_NQR_line_MHz": 8.23}, "I6": {"Vzz_1e21_V_per_m2": 1.62, "asymmetry": 0.0, "isotope": "127I", "quadrupole_coupling_size_MHz": 27.0, "highest_NQR_line_MHz": 8.11}, "I7": {"Vzz_1e21_V_per_m2": 1.79, "asymmetry": 0.0, "isotope": "127I", "quadrupole_coupling_size_MHz": 29.8, "highest_NQR_line_MHz": 8.93}, "Br": {"Vzz_1e21_V_per_m2": -4.52, "asymmetry": 0.0, "Vzz_axis": "along c", "isotope": "79Br", "quadrupole_coupling_size_MHz": 33.7, "highest_NQR_line_MHz": 16.9}}}, "ground_state": {"method": "r²SCAN+rVV10", "program": "dft", "energy_above_hull_meV_per_atom": 6, "magnetic_order": "none"}, "notes_on_the_results": {"notes": ["By Löwdin's projections, Br's p orbital along the axis of Vzz holds 1.83 electrons, and the two across it 1.78 each on average. These counts move charge from anions to cations, so they compare only between sites with like neighbours, and to about 0.03 electron. In our tests an imbalance of under 0.2 electron followed the gradient poorly."]}, "run_times": {"this_property": ["r²SCAN+rVV10 single point with electric field gradients (12 atoms, 144 k-points): 25 s on 16 vCPUs (Intel Xeon).", "r²SCAN+rVV10 single point (12 atoms, 144 k-points): 39 s on 16 vCPUs (Intel Xeon).", "Together these used 17 vCPU-minutes."]}}